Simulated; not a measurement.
{"formula": "Ba3Cu2F12", "space_group": "Pnnm", "property": "electric field gradients and quadrupole couplings", "method": {"name": "r²SCAN", "program": "dft", "known_error": "In our tests on 74 crystals, none a known magnet or with a U, 83 quadrupole couplings lay typically 10% from the measured ones, but small ones can be far off, and in four salts with nearly degenerate d orbitals Fe's Mössbauer splittings were mostly 1.6 to 3 times too large."}, "notes": ["The gradients are for atoms at rest. Vzz is the tensor's principal value of largest size. A coupling is the size of eQVzz/h, for the isotope's tabulated quadrupole moment Q (Stone, IAEA, INDC(NDS)-0833, 2021). A site's number counts its element's sites in the structure's order.", "The gradients are those of the magnetic state, whose order, uneven filling of the orbitals or slight distortion can give a site a gradient or an asymmetry that the structure's symmetry forbids. Where it makes a site's atoms differ, the largest is given. An NQR line leaves out the hyperfine field of that order, which would split it.", "The remaining notes are on the crystal's structure and ground state.", "r²SCAN can choose the wrong magnetic order, or give one to a crystal that really has none."], "caution": "The crystal's structure or ground state is in some doubt; see the notes after the results.", "structure": {"cell": {"a": 9.912, "b": 10.283, "c": 9.595}, "sites": [["Ba", "4e", 0, 0, 0.2458], ["Ba", "4g", 0.1573, 0.3562, 0], ["Ba", "4g", 0.2907, 0.7739, 0], ["Cu", "8h", 0.1478, 0.6015, 0.3129], ["F", "4f", 0, 0.5, 0.3695], ["F", "4g", 0.0385, 0.8594, 0], ["F", "4g", 0.283, 0.0894, 0], ["F", "4g", 0.3558, 0.5293, 0], ["F", "8h", 0.0595, 0.7563, 0.3556], ["F", "8h", 0.0904, 0.6073, 0.1297], ["F", "8h", 0.1925, 0.1903, 0.2284], ["F", "8h", 0.2355, 0.4424, 0.2751]], "relaxed_in": "r²SCAN", "starting_structure": "a guess, made by putting other elements into another crystal's structure, and relaxing or resizing it with learned potentials"}, "values": {"sites": {"Ba1": {"Vzz_1e21_V_per_m2": -2.66, "asymmetry": 0.78, "isotope": "137Ba", "quadrupole_coupling_size_MHz": 15.2, "highest_NQR_line_MHz": 8.31}, "Ba2": {"Vzz_1e21_V_per_m2": -7.44, "asymmetry": 0.61, "isotope": "137Ba", "quadrupole_coupling_size_MHz": 42.4, "highest_NQR_line_MHz": 22.5}, "Ba3": {"Vzz_1e21_V_per_m2": 7.51, "asymmetry": 0.69, "isotope": "137Ba", "quadrupole_coupling_size_MHz": 42.9, "highest_NQR_line_MHz": 23.1}, "Cu": {"Vzz_1e21_V_per_m2": -2.56, "asymmetry": 0.24, "Vzz_axis": "towards a neighbouring F", "isotope": "63Cu", "quadrupole_coupling_size_MHz": 13.6, "highest_NQR_line_MHz": 6.89}, "F1": {"Vzz_1e21_V_per_m2": 17.9, "asymmetry": 0.1}, "F2": {"Vzz_1e21_V_per_m2": -1.48, "asymmetry": 0.09}, "F3": {"Vzz_1e21_V_per_m2": 14.4, "asymmetry": 0.19}, "F4": {"Vzz_1e21_V_per_m2": -1.3, "asymmetry": 0.08}, "F5": {"Vzz_1e21_V_per_m2": 14.2, "asymmetry": 0.15}, "F6": {"Vzz_1e21_V_per_m2": 14.2, "asymmetry": 0.06}, "F7": {"Vzz_1e21_V_per_m2": 12.2, "asymmetry": 0.13}, "F8": {"Vzz_1e21_V_per_m2": 11.3, "asymmetry": 0.09}}}, "ground_state": {"method": "r²SCAN", "program": "dft", "energy_above_hull_meV_per_atom": 0, "magnetic_order": "antiferromagnetic"}, "notes_on_the_results": {"notes": ["By Löwdin's projections, Cu's d orbitals hold 8.79 electrons, and dxy + dx²−y² − (dxz + dyz)/2 − dz² is −0.02, with z along the axis of Vzz. These counts move charge from anions to cations, so they compare only between sites with like neighbours, and to about 0.03 electron. A positive imbalance makes Vzz more positive, but uneven p orbitals, which aren't counted, often outweigh it.", "The remaining notes are on the crystal's structure and ground state.", "Without a U, the gap in r²SCAN of a compound with moments on an open d shell can be several times too narrow."]}, "run_times": {"this_property": ["r²SCAN single point with electric field gradients (68 atoms, 54 k-points, spin-polarised): 5.7 min on 16 vCPUs (Intel Xeon).", "r²SCAN single point (68 atoms, 54 k-points, spin-polarised): 3.8 min on 16 vCPUs (AMD EPYC).", "Together these used 2.5 vCPU-hours."]}}